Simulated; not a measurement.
{"formula": "HfTaN2", "space_group": "Pbcm", "property": "band gap", "method": {"name": "HSE06, without phonons or spin–orbit coupling, but for the values that name the coupling", "program": "dft", "known_error": "In our tests HSE06 closed several narrow gaps, of up to 0.3 eV, and an optical one of 0.75 eV. A zero can also be false where the real crystal has a lower symmetry."}, "notes": ["The calculation keeps the crystal's symmetry, so it could miss a gap that needs orbitals or charges to order, or atoms to pair."], "values": {"band_gap_eV": 0.0, "band_gap_with_spin_orbit_eV": 0.0}, "structure": {"cell": {"a": 6.096, "b": 5.265, "c": 5.518}, "sites": [["Hf", "4d", 0.1277, 0.0819, 0.25], ["Ta", "4d", 0.3785, 0.5852, 0.25], ["N", "4c", 0.3812, 0.25, 0], ["N", "4c", 0.8675, 0.25, 0]], "relaxed_in": "r²SCAN", "starting_structure": "a calculated one from the Alexandria database"}, "ground_state": {"method": "r²SCAN", "program": "dft", "energy_above_hull_meV_per_atom": 102, "band_gap_eV": 0.0, "band_gap_with_spin_orbit_eV": 0.0, "magnetic_order": "none"}, "notes_on_the_results": {"notes": ["When HSE06 is made self-consistent with spin–orbit coupling, there is still no gap."]}, "run_times": {"this_property": ["HSE06 single point with band energies (16 atoms, 5×5×5 k-mesh, bands at 9 k-points): 4.7 min on 16 vCPUs (AMD EPYC).", "HSE06 single point (16 atoms, 5×5×5 k-mesh): 46 s on 16 vCPUs (AMD EPYC).", "r²SCAN+SOC single point with band energies (16 atoms, 150 k-points, with a search for the band edges over many further k-points): 33 s on 16 vCPUs (AMD EPYC).", "HSE06+SOC single point with band energies (16 atoms, 5×5×5 k-mesh, bands at 4 k-points): 4.2 min on 32 vCPUs (AMD EPYC).", "Together these used 3.8 vCPU-hours."]}}